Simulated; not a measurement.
{"formula": "BaNi2Si", "space_group": "Pmmn", "property": "orbital make-up of the electronic states", "method": {"name": "r²SCAN, with Löwdin's projections of the states", "program": "our DFT code", "known_error": "In our tests on 61 crystals, our DFT code and VASP agreed within 0.05 eV on a centre and 1 point on a share nine times in ten, but another choice of orbitals often changes a share by 10 to 60% of itself, and typically moves a centre by 0.1 eV, or by 0.3 for an early metal's d and 0.7 for a metal's p."}, "notes": ["Our DFT code projects the states on free atoms' orbitals, made orthogonal by Löwdin's method, and our own script averages over energy, so counts and shares are approximate.", "A shell's centre is the mean energy of the middle 80% of its filled states, over all its element's atoms, and its marks are the means around their 10% and 90% points. Its count includes its share of the bonds, so a formally empty shell has one too.", "Energies are from the Fermi level, and states are counted down to −12 eV, or −17 for Ba 5p and Si 3p. A shell may have gaps between its marks, so its centre is a mean and needn't be a level. Weight in a distant band can pull a mark far out, and the centre too.", "Densities of states are of both spins, and are converged to about 5%, except beside narrow peaks and in dips. Those at the Fermi level are averaged over about 0.1 eV, so beside a steep edge they take in its tail.", "The rest of the states lies in shells that aren't named, such as most elements' outer s, or in no orbital, as between the atoms. Most metals' empty p shells aren't projected on, so their neighbours' counts and shares take in part of that weight.", "The empty d shell of Ba is projected on for the shares, and not for the counts.", "The d shell of Ba is wide enough to take in part of the neighbours' states, so its weight at the Fermi level can be too high.", "These states are calculated without spin–orbit coupling, which would split Ba 5p."], "values": {"filled_shells": {"Ba 5p": {"electrons_per_atom": 6.0, "centre_eV": -14.04, "lower_mark_eV": -14.4, "upper_mark_eV": -13.5}, "Ni 3d": {"electrons_per_atom": 9.0, "centre_eV": -2.04, "lower_mark_eV": -3.6, "upper_mark_eV": -1.0}, "Si 3p": {"electrons_per_atom": 3.5, "centre_eV": -3.42, "lower_mark_eV": -5.5, "upper_mark_eV": -0.8}}, "states_at_the_fermi_level_per_eV_per_atom": 0.41, "mean_states_per_eV_per_atom_in_ranges_from_the_fermi_level": {"−1.5 to 0 eV": 1.08, "−0.3 to 0 eV": 0.36, "0 to 0.3 eV": 0.53, "0 to 1.5 eV": 0.65}, "shares_at_the_fermi_level_percent": {"Ni 3d": 44, "Ba 5d": 24, "Si 3p": 16, "the rest": 16}, "states_at_the_fermi_level_per_eV_per_atom_of_its_element": {"Ba 5d": 0.39, "Ni 3d": 0.36, "Si 3p": 0.26}}, "structure": {"origin_choice": 2, "cell": {"a": 4.029, "b": 6.491, "c": 6.04}, "sites": [["Ba", "2a", 0.25, 0.25, 0.1211], ["Ni", "4e", 0.25, 0.0647, 0.5945], ["Si", "2b", 0.25, 0.75, 0.4062]], "relaxed_in": "r²SCAN", "starting_structure": "a calculated one from the Open Quantum Materials Database"}, "ground_state": {"method": "r²SCAN", "program": "our DFT code", "energy_above_hull_meV_per_atom": 0, "magnetic_order": "none"}, "notes_on_the_results": {"notes": ["Within 1.5 eV of the Fermi level the density of states, per eV and atom and averaged over about 0.1 eV, is highest (2.45) at −1.10 eV. It stays above half of that from −2.93 to −0.83 eV. Within 1.5 eV of the Fermi level it is lowest (0.35) at −0.30 eV."]}, "run_times": {"this_property": ["Our DFT code, r²SCAN single point with density of states, 2 runs (8 atoms, 324 k-points, 1,760-point k-mesh for the density of states): 12 to 14 s each on 16 vCPUs (AMD EPYC).", "Of these, the runs added for the analysis of the shells used 3.2 vCPU-minutes.", "Of these, the runs added for the analysis of the Fermi level used 3.7 vCPU-minutes."]}}